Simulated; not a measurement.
{"formula": "Ca3Mg3In8", "space_group": "Immm", "property": "electric field gradients and quadrupole couplings", "method": {"name": "r²SCAN", "program": "dft", "known_error": "In our tests on 74 crystals, 83 quadrupole couplings of various elements lay typically 10% from the measured ones, and within 25% four times in five, though small ones can be far off."}, "notes": ["The gradients are for atoms at rest. Vzz is the tensor's principal value of largest size. A coupling is the size of eQVzz/h, for the isotope's tabulated quadrupole moment Q (Stone, IAEA, INDC(NDS)-0833, 2021). A site's number counts its element's sites in the structure's order.", "Spin–orbit coupling is left out, which can move the gradients at and beside In. In our tests it moved some heavy elements' by next to nothing, and Bi's in Bi₂Se₃ by over half."], "caution": "Some of these results are doubtful; see the notes after them.", "values": {"sites": {"Ca1": {"Vzz_1e21_V_per_m2": 0.75, "asymmetry": 0.44, "isotope": "43Ca", "quadrupole_coupling_size_MHz": 0.742, "highest_NQR_line_MHz": 0.156}, "Ca2": {"Vzz_1e21_V_per_m2": 0.59, "asymmetry": 0.84, "isotope": "43Ca", "quadrupole_coupling_size_MHz": 0.586, "highest_NQR_line_MHz": 0.116}, "Mg1": {"Vzz_1e21_V_per_m2": -0.33, "asymmetry": 0.37, "isotope": "25Mg", "quadrupole_coupling_size_MHz": 1.61, "highest_NQR_line_MHz": 0.47}, "Mg2": {"Vzz_1e21_V_per_m2": 0.25, "asymmetry": 0.38, "isotope": "25Mg", "quadrupole_coupling_size_MHz": 1.2, "highest_NQR_line_MHz": 0.351}, "In1": {"Vzz_1e21_V_per_m2": 6.26, "asymmetry": 0.43, "Vzz_axis": "at 85° to its shortest bond (to In)", "isotope": "115In", "quadrupole_coupling_size_MHz": 117, "highest_NQR_line_MHz": 19.2}, "In2": {"Vzz_1e21_V_per_m2": 3.23, "asymmetry": 0.7, "Vzz_axis": "at 60° to its shortest bond (to In)", "isotope": "115In", "quadrupole_coupling_size_MHz": 60.2, "highest_NQR_line_MHz": 9.63}}}, "structure": {"cell": {"a": 4.724, "b": 10.886, "c": 14.101}, "sites": [["Ca", "2a", 0, 0, 0], ["Ca", "4i", 0, 0, 0.2943], ["Mg", "2d", 0.5, 0, 0.5], ["Mg", "4h", 0, 0.1835, 0.5], ["In", "8l", 0, 0.2903, 0.1422], ["In", "8l", 0, 0.3687, 0.3475]], "relaxed_in": "r²SCAN", "starting_structure": "a calculated one from the Alexandria database"}, "ground_state": {"method": "r²SCAN", "program": "dft", "energy_above_hull_meV_per_atom": 40, "magnetic_order": "none"}, "notes_on_the_results": {"notes": ["At In1, a coarser mesh of k-points changes the gradient by 6%.", "By Löwdin's projections, In1's p orbital along the axis of Vzz holds 0.79 electrons, and the two across it 0.87 each on average; In2's p orbital along the axis of Vzz holds 0.78 electrons, and the two across it 0.82 each on average. These counts move charge from anions to cations, so they compare only between sites with like neighbours, and to about 0.03 electron. In our tests an imbalance of under 0.2 electron followed the gradient poorly.", "At Ca1, Ca2, Mg1 and Mg2, a coarser mesh of k-points may change the gradient by up to a quarter, or by 0.04 × 10²¹ V/m² where it is small.", "Where the asymmetry is near 1, Vzz's sign and axis say little."]}, "run_times": {"this_property": ["r²SCAN single point with electric field gradients, 2 runs (14 atoms): 11 s (288 k-points) and 18 s (576 k-points) on 16 vCPUs (AMD EPYC).", "r²SCAN single point (14 atoms, 288 k-points): 17 s on 16 vCPUs (AMD EPYC).", "Together these used 12 vCPU-minutes."]}}